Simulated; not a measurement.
{"formula": "Mn3CuN", "space_group": "Pm-3m", "property": "dilute substitutional solute", "of": {"solute": "O", "on_the_site_of": "N"}, "method": {"name": "r²SCAN supercell, relaxed in a fixed cell and corrected for its strain", "program": "dft", "known_error": "In pure non-magnetic metals, plain r²SCAN missed 22 measured heats of solution by 0.13 eV on average and up to 0.5, 32 changes of volume by 0.6 Å³ and up to 3.8, with transition metals' the worst, and 18 bindings with a vacancy by 0.07 eV and up to 0.2, and all three heats at saturation were 0.3 to 0.7 eV too high; no compound was checked; no magnet was checked in this functional."}, "notes": ["One atom of O took the place of one of N in a ferromagnetic supercell of 60 atoms that repeats every 9.6 Å, and the atoms were relaxed in the fixed cell.", "The remaining notes are on the crystal's structure and ground state.", "r²SCAN can give a metal moments that are too large, or that the real one lacks, and can choose the wrong order.", "r²SCAN's large moments on Mn made several metals' volumes over 5% too large in our tests."], "caution": "The crystal's structure or ground state is in some doubt; see the notes after the results.", "structure": {"cell": {"a": 3.936}, "sites": [["Mn", "3c", 0, 0.5, 0.5], ["Cu", "1a", 0, 0, 0], ["N", "1b", 0.5, 0.5, 0.5]], "relaxed_in": "r²SCAN", "starting_structure": "a calculated one from the Materials Project"}, "values": {"replaces": "N", "heat_of_solution_from_its_element_eV": -2.44, "chemical_potential_of_the_replaced_atom_for_that_heat_from_its_element_eV": -1.2, "heat_of_solution_at_saturation_eV": 1.19, "change_of_volume_Å3_per_solute_atom": 1.4}, "ground_state": {"method": "r²SCAN", "program": "dft", "energy_above_hull_meV_per_atom": 24, "magnetic_order": "ferromagnetic", "kind_of_order_is_decided_in_this_method": false}, "notes_on_the_results": {"notes": ["Its heat of solution on N is −2.44 eV, counted from O₂ molecules, so dissolving it gives off heat. By these energies the host lies above a mixture of other phases, and so can't grow in equilibrium. The conditions that those would set stand in for its growth, with a chemical potential, counted from the element at 0 K, of −1.20 eV for N. At saturation the heat on N is 1.19 eV, with chemical potentials, counted from the elements at 0 K, of −3.63 eV for O and −1.20 eV for N, in equilibrium with solid Mn₂Cu from our own calculations, solid MnCu₄ (structure by analogy), solid Mn₃N₂ from the Materials Project and solid MnO from the Materials Project. That heat depends on how stable solid Mn₂Cu and solid MnCu₄ really are, for which only a predicted structure was used. The higher the heat at saturation, the less dissolves there. The other elements' sites weren't calculated, and may be cheaper. The host lies 24 meV per atom above its competing phases of other formulas, and is taken as level with them for the chemical potentials, which is a convention: setting them by the host and some of those phases could move a heat by many times that much.", "Relaxing moves the nearest atoms: 6 Mn by 0.03 Å outwards. The O stays on the site, and as nearest neighbours has 6 Mn at 2.00 Å. By the cell's stress and the host's bulk modulus, each atom of O would swell the crystal by 1.4 Å³, or 11% of a mean atom's volume. The O has next to no moment. It changes the crystal's net moment by +0.14 μB.", "No site between the atoms was calculated. The cell was relaxed again after the O had been pushed 0.3 Å off its place, so that no symmetry could hold it. That gained no more than 0.02 eV. A lower form may still have been missed. Zero-point motion and the entropy of vibrations are left out.", "The remaining notes are on the crystal's structure and ground state.", "Learned potentials relaxed some other structures of this formula and put them higher, and DFT didn't calculate them, so one may still be lower.", "The magnetic order is undecided, since the lowest states are too close to rank with confidence."]}, "run_times": {"this_property": ["Choice of a supercell: 3 s on 16 vCPUs (AMD EPYC).", "r²SCAN single point, 3 runs (5 atoms, 2,592 k-points, spin-polarised): 62 to 68 s each on 4 vCPUs (AMD EPYC), summing to 3.3 min.", "r²SCAN single point (60 atoms, 6×6×6 k-mesh, spin-polarised): 5.2 min on 16 vCPUs (AMD EPYC).", "r²SCAN relaxation in a fixed cell, 3 runs (60 atoms, 3×3×3 k-mesh, spin-polarised): from 65 s (4 steps) to 4.2 min (5 steps) on 16 vCPUs (AMD EPYC), summing to 6.6 min.", "Together these used 3.4 vCPU-hours.", "Its runs, timed or not, include those on the perfect crystal, but not any shared ones behind its elements' energies and its competing phases."]}}